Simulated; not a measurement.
{"formula": "Y8Sn3GeTe4", "space_group": "R-3m", "property": "plasma frequency and Fermi velocity", "method": {"name": "r²SCAN+rVV10", "program": "The DFT code and BoltzTraP2 26.3.1", "known_error": "In our tests on 28 metals, its plasma frequencies missed the measured ones by 13% in the median and were mostly too high, most of all in the magnets Fe and FeSn, at 1.7 and 2.6 times the measured."}, "notes": ["BoltzTraP2 interpolated the bands from 7106 irreducible k-points. The sums over the Fermi surface are at 300 K, without spin–orbit coupling. The plasma frequency is Drude's, unscreened. All electrons are taken to have one mean free path λ, which isn't calculated. Correlations that make electrons heavier are left out."], "caution": "Some of these results are doubtful; see the notes after them.", "values": {"plasma_frequency_eV": 1.44, "rms_fermi_velocity_1e5_m_per_s": 4.16, "resistivity_times_mean_free_path_1e-16_ohm_m2": 106, "lowest_plasma_frequency_eV": 1.39, "highest_plasma_frequency_eV": 1.53, "resistivity_times_mean_free_path_along_best_axis_1e-16_ohm_m2": 96.7, "resistivity_times_mean_free_path_along_worst_axis_1e-16_ohm_m2": 111}, "structure": {"cell": {"a": 8.687, "c": 21.457}, "sites": [["Y", "6c", 0, 0, 0.2455], ["Y", "18h", 0.1621, 0.8379, 0.5763], ["Sn", "9d", 0.5, 0, 0.5], ["Ge", "3b", 0, 0, 0.5], ["Te", "3a", 0, 0, 0], ["Te", "9e", 0.5, 0, 0]], "relaxed_in": "r²SCAN+rVV10", "starting_structure": "a calculated one from the Alexandria database"}, "ground_state": {"method": "r²SCAN+rVV10", "program": "dft", "energy_above_hull_meV_per_atom": 16, "magnetic_order": "none"}, "notes_on_the_results": {"notes": ["The plasma frequency is 1.39 eV in the ab plane and 1.53 along c, with a root mean square of 1.44. On their own k-mesh, these sums have 0.13 states per eV and atom at the Fermi level.", "The resistivity times λ is 111 × 10⁻¹⁶ Ω m² in the ab plane and 96.7 along c, with a harmonic mean of 106.", "In this method it has few carriers, whose number rests on a slight overlap of the bands, so these figures are only rough.", "The remaining notes are on the crystal's structure and ground state.", "The ground state's bands, in r²SCAN+rVV10, touch or overlap only slightly, and that functional can close a real gap."]}, "run_times": {"this_property": ["r²SCAN+rVV10 single point with band energies, 18 runs (16 atoms, 100 k-points): from 21 s (bands at 55 k-points) to 2.5 min (bands at 1,421 k-points) on 16 vCPUs, summing to 23 min.", "BoltzTraP2, band interpolation and Boltzmann transport, 6 runs (16 atoms, 9 bands): from 2 s (146 irreducible k-points) to 41 s (2,496 irreducible k-points) on 4 vCPUs (AMD EPYC), summing to 60 s.", "BoltzTraP2, band interpolation and Boltzmann transport (16 atoms, 9 bands, 7,106 irreducible k-points): 4.3 min on 32 vCPUs (AMD EPYC).", "Together these used 8.4 vCPU-hours."]}}